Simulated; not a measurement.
{"formula": "BaZrO3", "space_group": "Pm-3m", "property": "core-level binding energy in X-ray photoemission", "of": {"line": "O 1s"}, "method": {"name": "HSE06 without the valence electrons' spin–orbit coupling, with a core electron taken out of one atom in a supercell of 40 atoms, and the valence electrons relaxed (ΔSCF)", "program": "dft", "known_error": "In our tests without moments, this calculation in HSE06 missed 25 measured lines of B to Ti by 0.45 eV on average, mostly on the low side."}, "notes": ["The hole leaves the supercell charged. The DFT code adds 0.54 eV for its periodic images, with the electrons' permittivity of 4.5 that it gives in r²SCAN.", "Counted from the valence band's top, an energy tells as much of that top as of the atom's charge, and a spectrum that is counted from the Fermi level would lie higher.", "The energies are the calculation's own, with no measured line to set their scale. In the supercell, the DFT code's search for a lower state of the electrons was off. Satellites, vibrations and surfaces are left out.", "The remaining notes are on the crystal's structure and ground state.", "The gap in r²SCAN is typically 20 to 30% too narrow, by our tests."], "structure": {"cell": {"a": 4.205}, "sites": [["Ba", "1a", 0, 0, 0], ["Zr", "1b", 0.5, 0.5, 0.5], ["O", "3c", 0, 0.5, 0.5]], "relaxed_in": "r²SCAN", "starting_structure": "a measured one from the Crystallography Open Database"}, "values": {"binding_energy_from_the_valence_band_top_eV": 526.16, "counted_from": "the valence band's top"}, "ground_state": {"method": "r²SCAN", "program": "dft", "energy_above_hull_meV_per_atom": 0, "magnetic_order": "none"}, "notes_on_the_results": {"notes": ["The same calculation in plain r²SCAN gives 527.54 eV. Part of that difference is the core's own, and alike in all of the element's crystals."]}, "run_times": {"this_property": ["HSE06 single point (5 atoms, 4×4×4 k-mesh): 7 s on 16 vCPUs (AMD EPYC).", "r²SCAN DFPT permittivity and Born charges with their ground state (5 atoms, 128 k-points, 128-point k-mesh for the density and further k-points of its own for the field's response): 9 s on 4 vCPUs (Intel Xeon).", "pydefect, image-charge correction: 2 s on 4 vCPUs (AMD EPYC).", "HSE06 ΔSCF core-level binding energy from a ground state and a spin-polarised core-hole run (40 atoms, 2×2×2 k-mesh): 6.1 min on 16 vCPUs (AMD EPYC).", "r²SCAN single point (5 atoms, 4×4×4 k-mesh): 9 s on 4 vCPUs (Intel Xeon).", "r²SCAN ΔSCF core-level binding energy from a ground state and a spin-polarised core-hole run (40 atoms, 2×2×2 k-mesh): 22 s on 16 vCPUs (AMD EPYC).", "Together these used 1.8 vCPU-hours."]}}